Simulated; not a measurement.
{"material": "amorphous C₄₁H₃₄Si₂₅ at 1.830 g/cm³", "family": "covalent amorphous films", "design": {"base": "C", "second": "H", "second_percent": 34, "third": "Si", "third_percent": 25, "fourth": null, "fourth_percent": 0, "packing": 78}, "nominal_atomic_percent": {"C": 41.0, "H": 34.0, "Si": 25.0}, "method": "One cell of this glass, which learned potentials quenched from the melt and DFT then relaxed. One cell's values scatter about the glass's. Springs hindered gas molecules from forming while it was hot, and where there is Si they also hinder any O from bonding to C or H. The density is an input. So fast a quench leaves far more dangling bonds than a real film has, and the composition may really crystallise or unmix. VASP then calculated the cells in r²SCAN+rVV10 at one k-point, without spin. A cell counts as relaxed if no force is over 0.15 eV/Å. A learned potential proposes how the ions follow a strain or a field, and directions in which it slides are pinned. That can leave one cell's modulus a fifth too high. The moduli are Voigt's averages, an upper bound. Neighbours are counted within 0.4 Å of the sum of their covalent radii but not across four-membered rings, and their means are over the atoms other than hydrogen. The mean bond length averages each kind of bond's median, and leaves out bonds to hydrogen. The formation energy is from the elements' crystals and molecules, whose runs had their own cutoff and k-meshes, with no correction. The electrons' responses are plain r²SCAN's. The spectrum is of independent electrons on a finer mesh, with the empty bands raised by HSE06's shift. The index is at 633 nm, from ε∞ in a finite field, with that spectrum's dispersion. A defect's absorption can pull a cell's index below √ε∞.", "check_against_measurements": {"summary": "Against measurements on deposited films, at their measured densities, this method's mean error, and its root-mean-square error in a change, were: Young's modulus 15% high and 31% (9 cases, and 4 with no value); index 31% high and 76% (10 cases, and 7 with no value); dielectric constant κ 4% low and 23% (13 cases, and 1 with no value). Over amorphous materials of all sorts, they were 1% high and 2% for 50 bond lengths, and 1% high and 13% for 53 coordination numbers. The index did no better than predicting no change. No formation energy or thermal conductivity was compared.", "properties": {"Young's modulus": {"bar": "missed, with an error in a change of 31%, against a bar of 22% and 143% for predicting no change", "least_change_taken_as_resolved": "37%"}, "dielectric constant κ": {"bar": "missed, with an error in a change of 23%, against a bar of 15% and 40% for predicting no change", "least_change_taken_as_resolved": "27%"}, "mean bond length": {"bar": "missed, with an error in a change of 2.7% among films, against a bar of 2% and 22% for predicting no change", "least_change_taken_as_resolved": "4%"}, "mean coordination number": {"bar": "missed, with an error in a change of 13% (15% among films), against a bar of 10% and 69% for predicting no change", "least_change_taken_as_resolved": "17%"}}, "failed": {"refractive index": "an error in a change of 76%, against a bar of 3.5% and 18% for predicting no change"}}, "caution": "Some of these results are doubtful; see the notes after them.", "atoms_in_the_cell": {"C": 53, "H": 44, "Si": 33}, "density_g_per_cm3": 1.83, "youngs_modulus_gpa": 107.256, "mean_coordination": 3.907, "mean_bond_length_angstrom": 1.838, "formation_energy_ev_per_atom": 0.046, "pressure_gpa": -0.673, "bulk_modulus_gpa": 57.654, "shear_modulus_gpa": 45.068, "failures": [], "structure_from_the_learned_potential": {"cubic_cell_side_angstrom": 11.342, "positions_angstrom": {"C": [[1.787, 7.704, 4.4], [9.155, 5.734, 7.853], [2.472, 9.344, 9.918], [7.217, 1.973, 8.873], [7.684, 2.799, 6.436], [8.031, 1.492, 6.232], [1.594, 11.016, 0.575], [6.576, 0.706, 4.357], [3.989, 4.534, 5.655], [8.915, 6.14, 6.259], [6.372, 3.199, 4.204], [8.032, 0.941, 4.839], [0.337, 5.851, 6.622], [5.645, 1.918, 4.641], [10.715, 3.596, 4.84], [4.228, 1.027, 9.064], [2.419, 4.098, 10.732], [2.704, 4.735, 7.808], [6.214, 5.791, 7.34], [0.028, 9.647, 2.998], [6.741, 6.568, 10.221], [2.614, 8.991, 4.512], [4.547, 3.317, 6.508], [4.94, 8.286, 6.588], [7.378, 3.752, 5.266], [8.544, 9.217, 5.049], [6.331, 10.865, 7.191], [1.986, 8.269, 7.196], [5.065, 2.069, 6.039], [9.923, 8.608, 10.592], [7.756, 8.295, 7.974], [0.851, 7.676, 1.154], [0.447, 10.678, 5.788], [10.517, 6.347, 3.629], [10.069, 5.596, 0.128], [1.681, 2.009, 6.274], [7.409, 3.174, 7.909], [5.863, 1.603, 0.293], [10.355, 8.533, 7.52], [10.773, 9.788, 11.086], [9.021, 11.024, 8.761], [5.174, 3.947, 9.609], [3.287, 5.557, 6.62], [3.886, 6.759, 9.196], [2.873, 1.726, 8.755], [10.149, 10.625, 3.118], [0.635, 11.038, 8.462], [0.683, 6.623, 9.347], [10.549, 2.588, 7.931], [10.649, 0.315, 6.003], [0.311, 3.321, 8.681], [3.416, 10.763, 7.187], [5.37, 9.337, 9.45]], "H": [[5.46, 8.065, 5.65], [4.977, 1.799, 0.9], [9.075, 8.485, 11.28], [7.447, 6.997, 10.942], [10.447, 0.251, 2.687], [8.312, 3.844, 4.705], [7.987, 2.024, 9.651], [6.065, 0.531, 0.354], [1.873, 7.305, 1.035], [6.688, 6.302, 4.581], [9.506, 6.721, 3.434], [6.109, 9.931, 10.003], [1.118, 0.54, 1.041], [3.033, 3.702, 0.204], [4.781, 1.796, 3.966], [5.658, 3.967, 3.92], [10.705, 4.784, 0.484], [9.959, 3.232, 4.143], [4.73, 5.069, 5.058], [6.923, 2.973, 3.287], [3.275, 4.136, 4.92], [4.745, 7.751, 0.314], [2.084, 1.733, 5.291], [6.589, 0.559, 3.272], [9.507, 5.204, 10.623], [5.617, 4.946, 0.792], [0.282, 3.695, 4.23], [6.708, 2.127, 0.739], [9.362, 5.844, 0.92], [2.895, 9.089, 10.894], [8.452, 1.709, 4.174], [7.467, 9.401, 5.023], [10.183, 10.703, 11.25], [1.653, 4.739, 11.166], [2.669, 11.094, 0.726], [3.375, 9.078, 3.724], [6.171, 11.149, 4.819], [7.528, 4.071, 11.022], [0.877, 1.804, 10.853], [9.321, 10.287, 2.481], [8.947, 0.09, 9.772], [1.935, 0.24, 3.653], [10.669, 5.567, 2.879], [8.798, 8.696, 4.124]], "Si": [[7.201, 5.567, 5.769], [3.323, 9.182, 6.29], [1.0, 10.453, 10.203], [1.983, 0.543, 7.489], [9.148, 3.825, 7.924], [3.549, 4.913, 9.481], [1.307, 10.33, 4.219], [7.649, 0.491, 7.792], [5.144, 7.65, 10.223], [1.812, 6.787, 6.009], [10.452, 5.46, 5.319], [7.484, 6.554, 8.496], [10.437, 0.563, 7.929], [0.933, 4.961, 8.196], [3.865, 10.421, 9.08], [6.287, 4.856, 10.806], [5.823, 4.106, 7.892], [10.789, 6.821, 7.944], [4.579, 6.673, 7.403], [11.108, 7.072, 10.966], [1.573, 2.622, 9.845], [0.575, 9.541, 1.219], [2.843, 2.964, 7.378], [2.235, 7.732, 8.964], [6.149, 9.197, 7.733], [0.42, 7.71, 3.142], [4.892, 0.542, 7.209], [9.219, 9.147, 8.858], [5.545, 2.068, 9.843], [9.361, 10.931, 4.818], [8.883, 8.105, 6.478], [0.552, 9.509, 7.182], [11.185, 2.233, 6.084]]}}, "structure_relaxed_by_dft": {"cubic_cell_side_angstrom": 11.342, "positions_angstrom": {"C": [[1.708, 7.774, 4.429], [9.162, 5.744, 7.894], [2.491, 9.352, 9.908], [7.248, 1.983, 8.895], [7.629, 2.753, 6.416], [8.006, 1.455, 6.232], [1.574, 11.037, 0.54], [6.547, 0.692, 4.337], [4.012, 4.549, 5.636], [8.926, 6.092, 6.285], [6.354, 3.188, 4.184], [8.007, 0.904, 4.831], [0.345, 5.871, 6.639], [5.63, 1.913, 4.648], [10.763, 3.594, 4.849], [4.273, 1.043, 9.082], [2.429, 4.145, 10.743], [2.732, 4.763, 7.794], [6.204, 5.789, 7.331], [11.314, 9.652, 2.937], [6.745, 6.571, 10.222], [2.577, 9.042, 4.506], [4.551, 3.334, 6.51], [4.934, 8.314, 6.582], [7.366, 3.721, 5.255], [8.563, 9.149, 5.007], [6.352, 10.871, 7.183], [2.002, 8.289, 7.192], [5.102, 2.093, 6.054], [9.907, 8.58, 10.596], [7.744, 8.294, 7.952], [0.83, 7.661, 1.174], [0.325, 10.607, 5.719], [10.5, 6.336, 3.638], [10.076, 5.557, 0.111], [1.69, 1.966, 6.31], [7.423, 3.165, 7.88], [5.875, 1.626, 0.336], [10.349, 8.535, 7.521], [10.78, 9.769, 11.05], [9.027, 11.005, 8.78], [5.193, 3.962, 9.62], [3.303, 5.575, 6.586], [3.902, 6.774, 9.182], [2.886, 1.76, 8.818], [10.106, 10.643, 3.073], [0.651, 11.019, 8.425], [0.699, 6.63, 9.352], [10.562, 2.579, 7.949], [10.619, 0.288, 6.009], [0.343, 3.333, 8.671], [3.429, 10.802, 7.199], [5.388, 9.336, 9.462]], "H": [[5.477, 8.098, 5.65], [4.966, 1.789, 0.928], [9.068, 8.465, 11.306], [7.463, 7.015, 10.927], [10.427, 0.285, 2.685], [8.317, 3.779, 4.713], [8.023, 2.041, 9.674], [6.096, 0.552, 0.379], [1.837, 7.235, 1.067], [6.736, 6.301, 4.578], [9.464, 6.638, 3.423], [6.147, 9.935, 9.989], [1.059, 0.543, 1.003], [3.055, 3.769, 0.222], [4.722, 1.788, 4.024], [5.645, 3.963, 3.894], [10.711, 4.734, 0.458], [10.042, 3.235, 4.103], [4.773, 5.068, 5.047], [6.896, 2.94, 3.265], [3.31, 4.129, 4.897], [4.749, 7.728, 0.33], [2.091, 1.696, 5.322], [6.558, 0.577, 3.245], [9.513, 5.184, 10.59], [5.622, 4.933, 0.816], [0.358, 3.72, 4.274], [6.699, 2.163, 0.814], [9.356, 5.786, 0.904], [2.894, 9.097, 10.899], [8.45, 1.677, 4.177], [7.477, 9.297, 4.932], [10.211, 10.703, 11.204], [1.67, 4.802, 11.176], [2.65, 11.162, 0.681], [3.334, 9.124, 3.707], [6.139, 11.126, 4.785], [7.548, 4.075, 11.037], [0.847, 1.876, 10.901], [9.278, 10.338, 2.411], [8.937, 0.066, 9.797], [1.747, 0.309, 3.601], [10.707, 5.549, 2.899], [8.879, 8.616, 4.102]], "Si": [[7.205, 5.543, 5.776], [3.324, 9.221, 6.282], [1.0, 10.435, 10.171], [2.027, 0.583, 7.587], [9.158, 3.845, 7.993], [3.569, 4.936, 9.477], [1.24, 10.344, 4.156], [7.656, 0.482, 7.836], [5.154, 7.655, 10.232], [1.824, 6.802, 6.023], [10.469, 5.456, 5.334], [7.479, 6.56, 8.496], [10.437, 0.551, 7.951], [0.96, 4.991, 8.196], [3.892, 10.423, 9.106], [6.302, 4.866, 10.828], [5.835, 4.109, 7.908], [10.789, 6.83, 7.968], [4.582, 6.693, 7.382], [11.104, 7.051, 10.974], [1.593, 2.657, 9.888], [0.582, 9.537, 1.183], [2.839, 2.987, 7.397], [2.253, 7.74, 8.959], [6.145, 9.209, 7.73], [0.352, 7.739, 3.133], [4.924, 0.558, 7.259], [9.205, 9.127, 8.862], [5.573, 2.097, 9.883], [9.329, 10.883, 4.787], [8.882, 8.08, 6.478], [0.542, 9.485, 7.178], [11.194, 2.222, 6.086]]}}, "notes_on_the_results": {"known_limit": "A later test found that the cells of amorphous C₄₁H₃₄Si₂₅ at 1.830 g/cm³ (a packing of 78) have partly unmixed. On average, H is 59% of the atoms in a cell's richer half and 13% in the other, where a random mix would give about 41% and 27%. The means over the cells may therefore depend on their size, and needn't be a uniform film's. "}, "run_times": ["melt and quenches on learned NEPs in LAMMPS, and an anneal on PET-MAD-S 1.6, 6 runs (129 to 130 atoms): 5,539 to 9,002 s each on 4 vCPUs (AMD EPYC).", "r²SCAN+rVV10 relaxation in VASP, 5 runs (129 to 130 atoms): 649 to 2,158 s each on 16 vCPUs (AMD EPYC).", "a step, with no result, 3 runs: 92 to 127 s each on 16 vCPUs (AMD EPYC).", "r²SCAN+rVV10 elastic constants in VASP, 5 runs (129 to 130 atoms): 1,043 to 1,533 s each on 16 vCPUs (AMD EPYC).", "HSE06 levels in VASP, 3 runs (129 to 130 atoms): 117 to 136 s each on 16 vCPUs (AMD EPYC).", "r²SCAN optical spectrum in VASP, 3 runs (129 to 130 atoms): 713 to 890 s each on 16 vCPUs (AMD EPYC)."]}